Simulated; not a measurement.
{"formula": "Rb2SrSnBr6", "space_group": "P2_1/c", "property": "relaxed structure and formation energy", "method": {"name": "r²SCAN+rVV10", "program": "dft"}, "notes": ["A learned potential took the relaxation's first steps, and DFT finished it. No distortion of lower symmetry was looked for, except any that an order of spins or orbitals brings, so the crystal may be unstable against one.", "The values with spin–orbit coupling rest on a further run, with no atom moved. All the others leave it out.", "The hull is built from a list of measured and predicted phases of these elements, in the same method. Most of those were relaxed by a learned potential and then loosely by DFT, which in a few left the potential's cell as it was.", "A label such as Br1 counts that element's sites, in the structure's order.", "Our list of phases has no other structure of this formula, so none was compared.", "The gap of a halide in r²SCAN+rVV10 is typically 25 to 35% too narrow, by our tests.", "With spin–orbit coupling a gap in r²SCAN+rVV10 is usually too narrow, so it needn't be nearer the real one than the gap without."], "structure": {"cell": {"a": 7.684, "b": 8.385, "c": 13.642, "beta": 123.67}, "sites": [["Rb", "4e", 0.2861, 0.0887, 0.7512], ["Sr", "2a", 0, 0, 0], ["Sn", "2d", 0.5, 0, 0.5], ["Br", "4e", 0.1411, 0.0282, 0.2533], ["Br", "4e", 0.2367, 0.6889, 0.0543], ["Br", "4e", 0.3766, 0.193, 0.0545]], "relaxed_in": "r²SCAN+rVV10", "before_relaxation": {"source": "a calculated one from the Alexandria database", "space_group": "P2_1/c", "cell": {"a": 8.035, "b": 8.444, "c": 14.046, "beta": 124.47}, "sites": [["Rb", "4e", 0.2764, 0.0729, 0.7511], ["Sr", "2a", 0, 0, 0], ["Sn", "2d", 0.5, 0, 0.5], ["Br", "4e", 0.1471, 0.0311, 0.253], ["Br", "4e", 0.2526, 0.6985, 0.054], ["Br", "4e", 0.3607, 0.2026, 0.0542]]}}, "values": {"formation_energy_eV_per_atom": -1.771, "energy_above_hull_meV_per_atom": 39, "cohesive_energy_eV_per_atom": 3.37, "band_gap_eV": 3.55, "gap_is_direct": false, "least_direct_gap_eV": 3.62, "density_g_per_cm3": 3.89, "volume_Å3_per_atom": 36.58, "magnetic_order": "none", "formation_energy_with_spin_orbit_eV_per_atom": -1.765, "band_gap_with_spin_orbit_eV": 3.41, "least_direct_gap_with_spin_orbit_eV": 3.47, "dimensions_of_bonding": 3, "is_polar": false, "nearest_neighbours_Å": {"Sn–Br": 2.95, "Sr–Br": 3.0, "Rb–Br": 3.39}, "neighbours": {"Rb": "8 Br at 3.39 to 3.96 Å [1 more Br at 4.54 Å]", "Sr": "6 Br (2 at 3.00 and 4 at 3.03 Å) [SrBr₆ octahedron]", "Sn": "6 Br (2 at 2.95, 2 at 2.97 and 2 at 2.98 Å) [SnBr₆ octahedron]", "Br1": "1 Sn at 2.95 Å, 1 Sr at 3.00 Å and 2 Rb at 3.39 and 3.40 Å", "Br2": "1 Sn at 2.97 Å, 1 Sr at 3.03 Å and 3 Rb (1 at 3.41, 1 at 3.63 and 1 at 3.96 Å)", "Br3": "1 Sn at 2.98 Å, 1 Sr at 3.03 Å and 3 Rb (1 at 3.42, 1 at 3.62 and 1 at 3.90 Å)"}, "lowest_mixture_of_other_formulas": [{"formula": "Rb3Sn2Br7", "space_group": "P2_1/c", "share_of_atoms": 0.6, "formation_energy_eV_per_atom": -1.453, "structure_is_by_analogy": true}, {"formula": "RbSr2Br5", "space_group": "P2_1/c", "share_of_atoms": 0.4, "formation_energy_eV_per_atom": -2.347, "structure_is_from": "the Materials Project"}], "energy_above_that_mixture_meV_per_atom": 39}, "notes_on_the_results": {"notes": ["Through its 6 Br, Sr shares corners with 6 Sn. Through its 6 Br, Sn shares corners with 6 Sr. That count leaves out Rb.", "The formation energy is relative to bcc Rb, fcc Sr (ferromagnetic in r²SCAN+rVV10, unlike the real metal; the moments lower that metal by about 8 meV per Sr atom), grey Sn and solid Br₂.", "No moments survive from a start with parallel spins.", "The band gap is indirect, from the zone-boundary point k = (0, 0.5, 0.5) to the zone-boundary point k = (0.5, 0, 0). The least direct gap lies at the zone-boundary point k = (0.5, 0, 0). Here k is in the reciprocal axes of the conventional cell."], "on_the_method": {"known_error": "On compounds with a large volume per atom in our tests, it missed measured formation enthalpies by 0.06 eV per atom and volumes by 1.7% on average. Its competing phases and elements may have used any of our builds. Put on one zero, their energies agreed within 0.13 meV per atom in nine of ten, but about one magnetic run in fifty ended in another state."}}, "run_times": {"relaxation_and_ground_state": ["The learned potential PET-MAD, first guess at the structure, which DFT may not use (20 atoms): 12 s on 4 vCPUs (AMD EPYC).", "r²SCAN+rVV10 single point (20 atoms, 18 k-points, spin-polarised): 6 s on 16 vCPUs (AMD EPYC).", "r²SCAN+rVV10 single point (20 atoms, 8 k-points): 15 s on 4 vCPUs (Intel Xeon).", "r²SCAN+rVV10 relaxation, 2 runs (20 atoms): 13 s (18 k-points, 6 steps) and 16 s (60 k-points, 2 steps) on 16 vCPUs (Intel Xeon).", "r²SCAN+rVV10 single point with band energies, 3 runs (20 atoms, 18 k-points): from 8 s (bands at 20 k-points) to 20 s (bands at 31 k-points) on 16 vCPUs, summing to 46 s.", "r²SCAN+rVV10+SOC single point with band energies, 2 runs (20 atoms, 8 k-points): 18 s (bands at 10 k-points) and 31 s (with a search for the band edges over many further k-points) on 16 vCPUs (Intel Xeon).", "Together these used 36 vCPU-minutes."]}}